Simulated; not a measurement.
{"formula": "Zn3Sb4O6F6", "space_group": "I-43m", "property": "surface energy and band edges", "of": {"face": "(3 1 0)", "terminations": ["O (out of O2F2), with Sb at 0.27 Å, Zn2F2 at 0.64 Å, Sb at 1.10 Å, OF2 (out of O2F2) at 1.29 Å and ZnO2 at 1.93 Å beneath it as cut", "O (out of O2F2), with Sb at 0.27 Å, Sb at 1.10 Å, OF2 (out of O2F2) at 1.29 Å and ZnO2 at 1.93 Å beneath it as cut"]}, "method": {"name": "r²SCAN on a slab", "program": "dft"}, "notes": ["The cut isn't flat, but goes round some atoms.", "The cut breaks 3.8 Zn–F (2.04 Å) and 3.8 Zn–O (2.04 Å) bonds per nm², for the two new faces together.", "The slab's two sides differ, so its energy and stress are their means, and any pair of numbers is in the order of the terminations.", "The slab is bare and stoichiometric. A learned potential (PET-OMat) chose its cut.", "The values leave out spin–orbit coupling.", "The remaining notes are on the crystal's structure and ground state.", "The gap in r²SCAN is typically 20 to 30% too narrow, by our tests."], "caution": "Some of these results are doubtful; see the notes after them.", "structure": {"cell": {"a": 8.167}, "sites": [["Zn", "6b", 0, 0.5, 0.5], ["Sb", "8c", 0.1608, 0.1608, 0.1608], ["O", "12e", 0.2498, 0, 0], ["F", "12d", 0.25, 0.5, 0]], "relaxed_in": "r²SCAN", "starting_structure": "a measured one from the Crystallography Open Database", "slab": {"atoms": 114, "thickness_A": 15.5, "surface_cell": {"a": 8.17, "b": 13.54, "gamma": 107.5}}}, "values": {"mean_surface_energy_J_per_m2": null, "ionisation_energy_eV": null, "electron_affinity_eV": null}, "ground_state": {"method": "r²SCAN", "program": "dft", "energy_above_hull_meV_per_atom": 0, "magnetic_order": "none"}, "notes_on_the_results": {"notes": ["As cut, the slab has an electric field inside, from a polar cut or from charge that passes between its sides, and it wasn't relaxed. Another termination of this face needn't have one. Such a field tilts a slab's levels, and makes its energy depend on its thickness. So its figures are unreliable, and none is given as a value."], "on_the_method": {"known_error": "None applies, since it gives no value."}}, "run_times": {"this_property": ["The learned potential PET-OMat, first guess at the structure, which DFT may not use (19 atoms): 9 s on 4 vCPUs (Intel Xeon).", "The learned potential PET-OMat, screening and relaxations of candidate slabs, 4 runs: from 1.7 min (at most 128 atoms, 1 face) to 6.4 min (at most 128 atoms, 7 faces) on 16 vCPUs, summing to 14 min.", "r²SCAN relaxation in a fixed cell, 6 runs (cell with vacuum): from 27 s (57 atoms, 4 k-points, 7 steps) to 1.9 min (57 atoms, 9 k-points, 15 steps) on 16 vCPUs (AMD EPYC), summing to 6.6 min.", "r²SCAN single point, 12 runs: from 17 s (38 atoms, 9 k-points, cell with vacuum) to 6.6 min (114 atoms, 28 k-points, cell with vacuum) on 16 vCPUs (AMD EPYC), summing to 16 min.", "r²SCAN single point, 5 runs: from 7 s (19 atoms, 54 k-points) to 46 s (57 atoms, 4 k-points, cell with vacuum) on 4 vCPUs (AMD EPYC), summing to 2.3 min.", "r²SCAN single point with band energies, 3 runs (cell with vacuum): from 53 s (57 atoms, 9 k-points, bands at 20 k-points) to 3.9 min (114 atoms, 6 k-points, bands at 17 k-points) on 16 vCPUs (AMD EPYC), summing to 5.8 min.", "r²SCAN single point with band energies (19 atoms, 3×3×3 k-mesh, bands at 1 k-point): 9 s on 4 vCPUs (AMD EPYC).", "HSE06 single point with band energies (19 atoms, 3×3×3 k-mesh, bands at 1 k-point): 15 s on 16 vCPUs (AMD EPYC).", "HSE06 single point, 3 runs (cell with vacuum): from 38 s (38 atoms, 4 k-points) to 99 s (76 atoms, 2 k-points) on 16 vCPUs (AMD EPYC), summing to 3.4 min.", "Together these used 13 vCPU-hours.", "These runs were for 4 cuts of its faces together."]}}